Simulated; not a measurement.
{"formula": "BaIrAl2", "space_group": "Cmcm", "property": "Bader charges", "method": {"name": "r²SCAN, with Bader's analysis of the density", "program": "our DFT code", "known_error": "In our tests on over 100 crystals, our DFT code's and VASP's mean charges of an element differed by 0.01 e in the median, and by about 0.3 e at most, in perchlorates, where our DFT code's match a calculation with all the electrons."}, "notes": ["A Bader charge is not an oxidation state: in a salt it's usually smaller, and in an alloy it also counts how the atoms share the space.", "Our own script averages the atoms' charges, and gives any maximum of the density on a bond between two like atoms of a non-metal or metalloid to those atoms.", "Electrons between the atoms, as in an electride, count as an atom's unless the density has a maximum there.", "The values leave out spin–orbit coupling."], "values": {"mean_charges_e": {"Ba": 1.18, "Ir": -4.03, "Al": 1.43}, "mean_basin_volumes_Å3": {"Ba": 29.0, "Ir": 40.5, "Al": 13.3}}, "structure": {"cell": {"a": 4.276, "b": 12.299, "c": 7.306}, "sites": [["Ba", "4c", 0, 0.043, 0.25], ["Ir", "4c", 0, 0.7827, 0.25], ["Al", "8f", 0, 0.3054, 0.0642]], "relaxed_in": "r²SCAN", "starting_structure": "a calculated one from the Alexandria database"}, "ground_state": {"method": "r²SCAN", "program": "our DFT code", "energy_above_hull_meV_per_atom": 0, "magnetic_order": "none"}, "run_times": {"this_property": ["Our DFT code, r²SCAN single point with Bader charges (8 atoms, 480 k-points): 26 s on 4 vCPUs (AMD EPYC)."]}}